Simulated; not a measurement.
{"formula": "Ca4MgAl2Si3O14", "space_group": "P1", "property": "band gap", "method": {"name": "HSE06, without phonons or spin–orbit coupling, but for the values that name the coupling", "program": "dft"}, "notes": ["Coordinates of k are in the reciprocal axes of the conventional cell."], "structure": {"cell": {"a": 5.023, "b": 7.742, "c": 7.777, "alpha": 90.12, "beta": 89.68, "gamma": 89.62}, "sites": [["Ca", "1a", 0, 0, 0], ["Ca", "1a", 0.0238, 0.3421, 0.332], ["Ca", "1a", 0.0233, 0.849, 0.5247], ["Ca", "1a", 0.0347, 0.5292, 0.8442], ["Mg", "1a", 0.5222, 0.1776, 0.6641], ["Al", "1a", 0.5291, 0.6765, 0.1741], ["Al", "1a", 0.5688, 0.8137, 0.8133], ["Si", "1a", 0.4626, 0.0313, 0.3042], ["Si", "1a", 0.4741, 0.3224, 0.0303], ["Si", "1a", 0.585, 0.5349, 0.5222], ["O", "1a", 0.2275, 0.8096, 0.8139], ["O", "1a", 0.266, 0.5389, 0.5169], ["O", "1a", 0.3056, 0.0904, 0.477], ["O", "1a", 0.3316, 0.2924, 0.8483], ["O", "1a", 0.3312, 0.4989, 0.1093], ["O", "1a", 0.3242, 0.8483, 0.2467], ["O", "1a", 0.3469, 0.168, 0.1556], ["O", "1a", 0.7083, 0.6628, 0.6683], ["O", "1a", 0.7283, 0.6058, 0.3442], ["O", "1a", 0.7257, 0.7455, 0.0046], ["O", "1a", 0.7294, 0.3513, 0.5545], ["O", "1a", 0.7383, 0.9995, 0.7567], ["O", "1a", 0.7804, 0.0276, 0.3053], ["O", "1a", 0.792, 0.3239, 0.039]], "relaxed_in": "r²SCAN", "starting_structure": "a calculated one from the Materials Project"}, "values": {"band_gap_eV": 6.03, "gap_type": "indirect", "valence_top_at": "zone-boundary point k = (0.5, 0, 0)", "conduction_bottom_at": "Γ", "least_direct_gap_eV": 6.36, "least_direct_gap_at": "Γ", "band_gap_with_spin_orbit_eV": 6.03}, "ground_state": {"method": "r²SCAN", "program": "dft", "energy_above_hull_meV_per_atom": 35, "band_gap_eV": 5.01, "magnetic_order": "none"}, "notes_on_the_results": {"notes": ["Spin–orbit coupling doesn't change the gap in r²SCAN on this structure, and so is taken not to change HSE06's."], "on_the_method": {"known_error": "In our tests on 19 crystals other than halides to which it gave over 6 eV, HSE06 missed the measured gap, mostly an edge of absorption, by 0.65 eV on average, and was usually too narrow."}}, "run_times": {"this_property": ["HSE06 single point with band energies (24 atoms, 16 k-points, bands at 4 k-points): 35 s on 16 vCPUs (AMD EPYC).", "r²SCAN+SOC single point with band energies (24 atoms, 36 k-points, with a search for the band edges over many further k-points): 1.8 min on 16 vCPUs (AMD EPYC).", "Together these used 38 vCPU-minutes.", "Of these, the runs added for a study of the band edges with spin–orbit coupling (methods run: r²SCAN+SOC) used 29 vCPU-minutes.", "A calculation may also rest on runs that weren't added for it."]}}